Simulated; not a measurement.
{"what": "The least recoil energy that knocks N off a surface, as in sputtering and in the ion step of plasma atomic layer etching", "surface": "bare TiN(100), then modified (added O: 6 in the cell, or 8.4 per nm²)", "kick": "It's given to the N atom, along the outward normal.", "series": "Other records change the material, its ending, the modifier, its coverage, the kicked atoms or the angle.", "method": "Born–Oppenheimer molecular dynamics in plane-wave PAW DFT, with r²SCAN in VASP, a cutoff of 400 eV and no dipole correction. It has a shifted 2×2 mesh, Gaussian smearing of 0.2 eV, whose free energy it follows, and the PAW files N, O and Ti_pv.", "search": "The kicked atoms are given one common velocity, and the rest start still, at 0 K. Velocity Verlet moves them on VASP's forces, with no thermostat and a time step that keeps each move under about 0.1 Å. As bonds stretch, the electrons are solved again from spin-polarised starts, and a lower state is taken. A trial near the threshold then goes back to about where that state became the lower. The energy that it still gains is added to the outward motion of the kicked atoms and their ligands. A trial ends once the leading atom has turned back, or has come clear, with whatever it carries, by 2.5 Å more than the covalent radii's sum and at least 4 Å, or by 0.8 Å less once it's over the whole slab and pulled by under 0.2 eV/Å. One that does neither in 1.6 ps or 700 steps, or that nears the slab's next image, counts as not leaving. One that is clear counts as leaving if it has energy to spare. That is its kinetic energy along the normal, less the binding that remains and the numerical drift of the total energy, of which a hot molecule, or one with atoms that weren't kicked, is charged only its rise's share. The binding comes from the slab and the fragment calculated apart, each neutral and as it stands. Kicks are tried until one that takes it off and one that doesn't lie within 6%. That assumes that a stronger kick never does less, which can fail where the atom runs into others or can take them with it. Where that seemed likely, a weaker kick was tried too.", "limits": "This is one site and one direction, and counts only the first flight. What leaves is taken to be neutral, and the electrons stay in their lowest state that was found. Their total spin is free to change, which a real flight may be too quick for, and would then cost more. There are no vibrations, which would spread the threshold, and no spin–orbit coupling, which would lower it for a heavy open-shell atom. It isn't the ion energy at which sputtering begins, since an ion passes on only part of its energy, and that has to be turned outwards.", "check_against_measurements": "Three thresholds in r²SCAN were checked against electron-beam damage. A threshold's largest part is the energy to free an atom, which was checked by 24 elements' cohesive energies, without zero-point or spin–orbit terms. In r²SCAN those are a mean of 0.36 eV (6%) off, and the differences between elements 0.51 eV (25%), of which 94% have the right sign. The three thresholds meet the marks that were set beforehand, and those differences miss theirs, of 20%. Neither check has a surface of this sort, so it's unchecked.", "slab": "Ti₃₂N₃₂O₆, over 71 Å². The slab was cut from the bulk crystal, with 4 atomic layers. The lowest 2 are held at the bulk's places. The modified layer is the lowest, in r²SCAN+rVV10 in our DFT code, of those that learned potentials proposed after 6,167 trial structures. A plasma leaves a layer that is less ordered, and often thicker. Its lattice is r²SCAN+rVV10's, from our DFT code. Its free atoms were relaxed in r²SCAN in VASP, to a largest force of 0.03 eV/Å.", "threshold_in_r²SCAN": {"eV": 9.86, "between_eV": [9.587, 10.14], "found": "as the middle of those two kicks, to within 2.8%", "the_N_leaves_just_above_it_as": "N", "ratio_to_the_frozen_removal_energy": 1.33}, "the_kicked_atoms": {"about": "In r²SCAN, before the kick. Bonds are judged by distance, up to 1.25 times the covalent radii's sum, but none is counted between a compound's cations, and only one for an H on a non-metal. Bader's charges scatter by about 0.1 e between like atoms.", "kicked_mass_Da": 14.0, "depth_of_the_N_under_the_highest_atom_Å": 2.26, "bonds_to_the_rest_Å": {"N–Ti": [1.91, 1.92, 1.92]}, "Bader_charges_e": {"the_kicked_N": -1.33, "mean_of_the_atoms_that_hold_it": {"Ti": 1.92}}}, "frozen_removal_energy": {"about": "The energy to take the kicked atoms far away with every atom frozen, theirs and the slab's, as single points on the r²SCAN structure. The slab and the free atoms are each neutral, and each the lowest that a few starting spins led to. The other methods start from r²SCAN's electronic states, and only rVV10 has long-range dispersion. Nothing relaxes, so it's more than a desorption energy.", "eV": {"r²SCAN": 7.43, "r²SCAN+rVV10": 7.58, "PBEsol": 7.98, "RPBE": 6.97}, "the_methods": "agree that it costs energy", "spread_eV": 1.01, "spread_%_of_r²SCAN's": 13.6, "moments_in_r²SCAN_μB": {"free N": 3, "the slab that is left": 1.19}, "note": "The slab that is left has 0.5 μB in PBEsol and 1.1 μB in RPBE."}, "trials_in_r²SCAN": [{"kick_eV": 9.065, "outcome": "the N turned back", "after_fs": 48, "steps_calculated": 41, "highest_rise_Å": 2.3, "gained_by_changes_of_spin_state_eV": 0.01, "drift_of_the_total_energy_%_of_the_kick": 0.3}, {"kick_eV": 9.587, "outcome": "the N turned back", "after_fs": 54, "steps_calculated": 45, "highest_rise_Å": 2.51, "gained_by_changes_of_spin_state_eV": 0.01, "drift_of_the_total_energy_%_of_the_kick": 0.3}, {"kick_eV": 10.14, "outcome": "N leaves", "after_fs": 172, "steps_calculated": 91, "highest_rise_Å": 5.45, "kinetic_energy_along_the_normal_eV": 0.53, "binding_that_remains_eV": 0.02, "spare_eV": 0.42, "gained_by_changes_of_spin_state_eV": 0.02, "drift_of_the_total_energy_%_of_the_kick": 0.9}, {"kick_eV": 10.7, "outcome": "N leaves", "after_fs": 110, "steps_calculated": 82, "highest_rise_Å": 5.28, "kinetic_energy_along_the_normal_eV": 0.75, "binding_that_remains_eV": 0.05, "spare_eV": 0.59, "drift_of_the_total_energy_%_of_the_kick": 0.9}], "the_slowest_flight_that_left": {"about": "In r²SCAN, after the kick of 10.14 eV. The rise, the kinetic energy and the pull are along the normal, for the centre of mass of the kicked atoms with any ligands that hung on them, less any that have broken away. Their moment is that within the PAW spheres, which hold only part of it.", "columns": ["fs", "rise_Å", "kinetic_energy_eV", "the_cell's_potential_energy_eV", "pull_back_eV_per_Å", "moment_μB"], "rows": [[4.65, 0.54, 8.91, 1.23, 3.73, 0.0], [9.81, 1.07, 6.44, 3.46, 5.4, 0.0], [14.86, 1.5, 4.4, 4.88, 4.03, 0.65], [23.07, 2.05, 2.38, 5.82, 3.16, 1.09], [32.5, 2.5, 1.12, 6.5, 2.35, 1.36], [52.29, 3.03, 0.21, 7.73, 1.07, 1.63], [93.38, 3.52, 0.17, 8.9, -0.66, 1.81], [118.64, 4.03, 0.44, 8.21, -0.32, 1.89], [138.29, 4.54, 0.53, 8.26, -0.06, 1.91], [157.94, 5.08, 0.53, 8.29, 0.02, 1.92]], "hardest_pull_eV_per_Å": 5.53, "at_a_rise_of_Å": 1.24, "as_N_comes_clear": {"angle_from_the_normal_deg": 24, "kinetic_energy_of_its_sideways_motion_eV": 0.1, "kinetic_energy_of_the_slab_eV": 1.65, "largest_move_of_an_atom_of_the_slab_Å": 0.44}}, "least_energy_of_a_particle_that_could_give_the_kick": {"about": "By the kinematics of one elastic head-on collision, from the r²SCAN threshold. They hold only for one direct hit from behind the atom, as by an electron that has crossed a thin foil, and aren't thresholds for a plasma's ions.", "an_ion_eV": {"He": 14.3, "Ne": 10.2, "Ar": 12.8, "Kr": 20.1, "Xe": 28.3}, "an_electron_keV": 59.5}, "tests_of_the_method": {"The frozen removal energy in r²SCAN on a shifted 4×4 mesh": {"eV": 7.39, "difference_eV": -0.04, "difference_%": -0.5}}, "structure": {"about": "In Å, with atoms counted from 0.", "cell": [[8.449, 0.0, 0.0], [0.0, 8.449, 0.0], [0.0, 0.0, 22.4]], "symbols": ["Ti", "Ti", "Ti", "Ti", "Ti", "Ti", "Ti", "Ti", "N", "N", "N", "N", "N", "N", "N", "N", "Ti", "Ti", "Ti", "Ti", "Ti", "Ti", "Ti", "Ti", "N", "N", "N", "N", "N", "N", "N", "N", "Ti", "Ti", "Ti", "Ti", "Ti", "Ti", "Ti", "Ti", "N", "N", "N", "N", "N", "N", "N", "N", "Ti", "Ti", "Ti", "Ti", "Ti", "Ti", "Ti", "Ti", "N", "N", "N", "N", "N", "N", "N", "N", "O", "O", "O", "O", "O", "O"], "positions": [[2.112, 4.224, 2.0], [4.224, 6.336, 2.0], [2.112, 0.0, 2.0], [4.224, 2.112, 2.0], [6.336, 4.224, 2.0], [0.0, 6.336, 2.0], [6.336, 0.0, 2.0], [0.0, 2.112, 2.0], [4.224, 4.224, 2.0], [6.336, 6.336, 2.0], [4.224, 0.0, 2.0], [6.336, 2.112, 2.0], [0.0, 4.224, 2.0], [2.112, 6.336, 2.0], [0.0, 0.0, 2.0], [2.112, 2.112, 2.0], [4.224, 4.224, 4.112], [6.336, 6.336, 4.112], [4.224, 0.0, 4.112], [6.336, 2.112, 4.112], [0.0, 4.224, 4.112], [2.112, 6.336, 4.112], [0.0, 0.0, 4.112], [2.112, 2.112, 4.112], [6.336, 4.224, 4.112], [0.0, 6.336, 4.112], [6.336, 0.0, 4.112], [0.0, 2.112, 4.112], [2.112, 4.224, 4.112], [4.224, 6.336, 4.112], [2.112, 0.0, 4.112], [4.224, 2.112, 4.112], [6.342, 4.23, 6.365], [-0.084, 6.25, 6.263], [6.262, 0.001, 6.329], [0.015, 2.183, 6.303], [2.113, 4.151, 6.331], [4.295, 6.351, 6.303], [2.189, 0.076, 6.344], [4.221, 2.11, 6.433], [-0.002, 4.215, 6.2], [2.112, 6.328, 6.272], [-0.008, -0.002, 6.271], [2.129, 2.116, 6.206], [4.233, 4.225, 6.263], [6.329, 6.334, 6.199], [4.228, 0.018, 6.206], [6.336, 2.12, 6.263], [1.165, 3.085, 9.433], [2.097, 6.379, 8.232], [0.041, -0.018, 8.23], [4.029, 1.916, 10.24], [4.227, 4.294, 8.689], [7.395, 5.282, 9.441], [5.197, -0.947, 9.434], [6.405, 2.111, 8.686], [2.196, 4.292, 8.3], [4.123, 6.295, 8.347], [1.959, -0.153, 8.223], [4.311, 2.202, 8.364], [6.285, 4.171, 8.325], [0.058, 6.392, 8.34], [6.402, 0.081, 8.298], [-0.043, 2.007, 8.347], [6.325, 6.415, 10.385], [2.162, 2.041, 10.486], [0.077, 4.21, 10.385], [4.124, 3.892, 10.392], [6.002, 2.004, 10.39], [4.145, 0.048, 10.482]], "held_atoms": [0, 1, 2, 3, 4, 5, 6, 7, 8, 9, 10, 11, 12, 13, 14, 15, 16, 17, 18, 19, 20, 21, 22, 23, 24, 25, 26, 27, 28, 29, 30, 31], "kicked_atoms": [58], "direction_of_the_kick": [0, 0, 1], "moves_of_over_0.2_Å_by_the_end_of_the_trial_at_10.14_eV": {"Ti 38": [0.04, 0.05, -0.2], "Ti 49": [-0.09, -0.26, -0.13], "Ti 50": [-0.26, -0.09, -0.13], "Ti 53": [0.06, 0.06, 0.22], "N 58": [-2.97, -2.97, 5.45], "N 61": [0.13, 0.12, 0.41]}}, "run_times": ["r²SCAN relaxation in VASP (70 atoms): 917 s on 32 vCPUs (AMD EPYC).", "single point in VASP (r²SCAN), 6 runs (69 to 70 atoms): 142 to 1,336 s each on 32 vCPUs (AMD EPYC, Intel Xeon).", "single points of a free atom or molecule in VASP, in several spin states (r²SCAN) (1 atoms): 18 s on 16 vCPUs (AMD EPYC).", "a leg of a r²SCAN trajectory in VASP, 12 runs (70 atoms): 1,247 to 4,605 s each on 32 vCPUs (AMD EPYC, Intel Xeon).", "single points in VASP (r²SCAN, r²SCAN+rVV10, PBEsol, RPBE), 2 runs (69 to 70 atoms): 267 to 664 s each on 32 vCPUs (AMD EPYC).", "single points of a free atom or molecule in VASP, in several spin states (r²SCAN, r²SCAN+rVV10, PBEsol, RPBE) (1 atoms): 28 s on 16 vCPUs (AMD EPYC).", "r²SCAN single point in VASP, with Bader's charges by critic2 (70 atoms): 158 s on 32 vCPUs (AMD EPYC)."]}